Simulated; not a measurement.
{"formula": "Hf2PdAl8", "space_group": "P4/mmm", "property": "Bader charges", "method": {"name": "r²SCAN, with Bader's analysis of the density", "program": "our DFT code", "known_error": "In our tests on over 100 crystals, our DFT code's and VASP's mean charges of an element differed by 0.01 e in the median, and by about 0.3 e at most, in perchlorates, where our DFT code's match a calculation with all the electrons."}, "notes": ["Sites are numbered by element in the order of the structure's list, and are given only where an element's atoms differ by 0.05 e or more.", "A Bader charge is not an oxidation state: in a salt it's usually smaller, and in an alloy it also counts how the atoms share the space.", "Our own script averages the atoms' charges, and gives any maximum of the density on a bond between two like atoms of a non-metal or metalloid to those atoms.", "Electrons between the atoms, as in an electride, count as an atom's unless the density has a maximum there.", "The values leave out spin–orbit coupling."], "structure": {"cell": {"a": 4.139, "c": 10.842}, "sites": [["Hf", "2g", 0, 0, 0.3183], ["Pd", "1a", 0, 0, 0], ["Al", "2e", 0, 0.5, 0.5], ["Al", "2h", 0.5, 0.5, 0.311], ["Al", "4i", 0, 0.5, 0.132]], "relaxed_in": "r²SCAN", "starting_structure": "a calculated one from the Alexandria database"}, "values": {"mean_charges_e": {"Hf": 0.77, "Pd": -3.67, "Al": 0.27}, "charges_of_unlike_sites_e": {"Al1": -0.26, "Al2": -0.21, "Al3": 0.76}, "mean_basin_volumes_Å3": {"Hf": 17.0, "Pd": 32.6, "Al": 14.9}}, "ground_state": {"method": "r²SCAN", "program": "our DFT code", "energy_above_hull_meV_per_atom": 44, "magnetic_order": "none"}, "run_times": {"this_property": ["Our DFT code, r²SCAN single point with Bader charges (11 atoms, 486 k-points): 25 s on 4 vCPUs (AMD EPYC)."]}}